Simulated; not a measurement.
{"formula": "Pb6CdTeO10", "space_group": "C222_1", "property": "effective masses", "method": {"name": "r²SCAN without spin–orbit coupling or phonons, as the bare bands' conductivity masses, averaged over each edge's carriers at 300 K", "program": "The DFT code and BoltzTraP2 26.3.1", "known_error": "We have no test on bands as narrow as its holes', whose masses depend strongly on the functional, and whose real carriers often hop as small polarons, while in our tests the electrons' masses of 12 semiconductors were 8% off HSE06's."}, "notes": ["A carrier's mass is the harmonic mean over directions.", "The distance to the next band is the least at one k-point, among the states within 0.1 eV of the edge.", "Spin–orbit coupling on its heavy atoms can change the masses markedly.", "Coordinates of k are in the reciprocal axes of the conventional cell.", "The remaining notes are on the crystal's structure and ground state.", "The gap in r²SCAN is typically 20 to 30% too narrow, by our tests.", "With spin–orbit coupling a gap in r²SCAN is usually too narrow, so it needn't be nearer the real one than the gap without."], "caution": "The crystal's structure or ground state is in some doubt; see the notes after the results.", "structure": {"cell": {"a": 9.233, "b": 11.643, "c": 11.396}, "sites": [["Pb", "4a", 0.1979, 0, 0], ["Pb", "4b", 0, 0.4932, 0.25], ["Pb", "8c", 0.002, 0.2794, 0.9839], ["Pb", "8c", 0.2112, 0.214, 0.2617], ["Cd", "4b", 0, 0.9234, 0.25], ["Te", "4a", 0.8247, 0, 0], ["O", "8c", 0.0186, 0.0603, 0.3985], ["O", "8c", 0.125, 0.3779, 0.6538], ["O", "8c", 0.1459, 0.1728, 0.8712], ["O", "8c", 0.1692, 0.1396, 0.5925], ["O", "8c", 0.184, 0.431, 0.8952]], "relaxed_in": "r²SCAN", "starting_structure": "a calculated one from the Materials Project"}, "values": {"electron_mass_mₑ": 0.42, "electron_masses_by_direction_mₑ": {"along c": 0.4, "along a": 0.42, "along b": 0.42}, "electron_density_of_states_mass_mₑ": 0.4, "effective_density_of_conduction_states_at_300_K_per_cm3": 6.5e+18, "conduction_bottom_at": "Γ", "distance_to_the_next_conduction_band_eV": 0.46, "hole_mass_mₑ": 4.1, "hole_masses_by_direction_mₑ": {"along c": 3.1, "along a": 4.1, "along b": 6.1}, "hole_density_of_states_mass_mₑ": 4.6, "effective_density_of_valence_states_at_300_K_per_cm3": 2.5e+20, "valence_top_at": "zone-boundary point k = (0, 1, 0)", "distance_to_the_next_valence_band_eV": 0.0}, "ground_state": {"method": "r²SCAN", "program": "dft", "energy_above_hull_meV_per_atom": 1, "magnetic_order": "none"}, "notes_on_the_results": {"notes": ["The remaining notes are on the crystal's structure and ground state.", "The ground state's band edges weren't searched for again with spin–orbit coupling, so its gap with that may be too wide."]}, "run_times": {"this_property": ["r²SCAN single point with band energies, 6 runs (36 atoms, 18 k-points): from 17 s (bands at 13 k-points) to 4.0 min (bands at 320 k-points) on 16 vCPUs (AMD EPYC), summing to 12 min.", "BoltzTraP2, band interpolation and Boltzmann transport (36 atoms, 10 bands, 397 irreducible k-points): 8 s on 4 vCPUs (Intel Xeon).", "Together these used 3.2 vCPU-hours."]}}